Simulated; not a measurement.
{"formula": "Ba2MgAg4Zn3", "space_group": "P-4m2", "property": "optical response and colour of a metal", "method": {"name": "r²SCAN", "program": "dft", "known_error": "In our tests on 21 metals, its reflectance near 633 nm missed the measured one by 4 percentage points in the median, but by 19 to 28 in copper, TiN and AuAl₂, and in an earlier test by 38 in VN."}, "notes": ["The spectrum is that of independent particles, without local fields or spin–orbit coupling. The free electrons' damping isn't calculated, but taken as 0.1 eV. The transitions between bands are smeared by 0.1 eV, and their lifetimes, which would smooth peaks and dips, are left out.", "A reflectance is a flat surface's at normal incidence, and the colour is that of its mirror reflection in daylight. They and ε are means over polarisations. The film is free-standing and has that mean ε, and the sunlight is AM1.5G. The sphere is far smaller than the wavelength, and a value for a range is a mean over photon energy. The dip is the lowest clear local minimum from 390 to 750 nm, and its place is only rough.", "r²SCAN puts the filled d bands of Ag too high, so any transitions from them begin too low, in a true metal by some tenths of an eV.", "The lowest plasmon is taken as the first energy at which ε₁ rises through zero with an ε₂ under 2, or under 5 if that zero is sharp. The strongest peak of energy loss can lie far higher. Over 8 eV ε₁ often grazes zero, so the plasmon can be many eV wide, and another zero could have counted. Its energy hasn't been tested against measurement."], "structure": {"cell": {"a": 4.724, "c": 10.755}, "sites": [["Ba", "2g", 0, 0.5, 0.2613], ["Mg", "1a", 0, 0, 0], ["Ag", "1c", 0.5, 0.5, 0.5], ["Ag", "1d", 0, 0, 0.5], ["Ag", "2g", 0, 0.5, 0.866], ["Zn", "1b", 0.5, 0.5, 0], ["Zn", "2g", 0, 0.5, 0.6161]], "relaxed_in": "r²SCAN", "starting_structure": "a calculated one from the Alexandria database"}, "values": {"unscreened_plasma_energy_of_free_electrons_eV": 4.65, "least_unscreened_plasma_energy_over_polarisations_eV": 4.21, "polarisation_of_plasmon_and_onset": "across c", "lowest_plasmon_eV": 8.21, "interband_onset_eV": null, "reflectance_percent": {"450 nm": 73, "550 nm": 76, "633 nm": 72, "650 nm": 71}, "permittivity_at_633_nm": {"ε1": -14, "ε2": 15}, "dip_in_reflectance": {"wavelength_nm": 490, "reflectance_percent": 67}, "interband_ε2": {"0.5 eV": 75, "0.75 eV": 47, "1 eV": 34, "1.25 eV": 27, "1.5 eV": 22, "2 eV": 14, "3 eV": 3.8, "5 eV": 3.3}, "plasmonic_quality_−ε1/ε2_at_633_nm": 0.97, "colour_CIELAB": {"L*": 89, "a*": 0, "b*": 2, "C*": 2}, "sunlight_absorbed_by_an_opaque_piece_percent": 27, "daylight_through_a_10_nm_film_percent": 34, "width_of_hyperbolic_range_eV": 0.0, "absorption_of_a_small_sphere_in_water_um2_per_um3": {"400 to 700 nm": 25, "700 to 1350 nm": 4.3}, "mean_interband_ε2_from_800_to_2500_nm": 38}, "ground_state": {"method": "r²SCAN", "program": "dft", "energy_above_hull_meV_per_atom": 67, "magnetic_order": "none"}, "notes_on_the_results": {"notes": ["The free electrons' plasma energy is 4.65 eV (4.8 across c and 4.2 along c). The plasmon is given for light polarised across c, where the crystal conducts best. That polarisation's ε₁ first rises through zero at 4.75 eV, but with an ε₂ of 2.9 that is too damped to count as a plasmon. With such a loss a zero counts only if its width is under a fifth of its energy, and this one's width is 1.87 eV. The lowest zero that is sharp, or has little loss, is the plasmon at 8.21 eV. By axis, the lowest plasmons are: none under 8 eV (a zero at 4.75 eV is too damped) across c and 7.43 eV (a zero at 4.80 eV is too damped) along c.", "Up to 8 eV, the mean ε₂ of the transitions between bands has a local peak of 4.7 at 5.4 eV. For light polarised across c, the ε₂ of the transitions between bands is already over 1 at 0.3 eV, the lowest energy that is looked at, so no onset is given. A clear window, in which it stays under 1 just above the plasmon, is looked for only where the plasmon lies under 5 eV.", "At 633 nm, depending on the polarisation, it reflects 69% across c and 76% along c, a contrast of 7 points.", "Between 0.5 and 5 eV, a small sphere of it in water absorbs with its most prominent peak at 3.47 eV, where its cross-section for each volume is 131 μm² per μm³ and ε is −3.3 + 2.4i for the polarisation that absorbs most. The sphere's plasmon needs ε₁ near −3.5 and a small ε₂.", "From 7.43 eV to 7.76 eV, ε₁ is negative for one polarisation and positive for another, and that is the widest of several such stretches. But to count as hyperbolic it has to be larger in size than ε₂ in both, and no such range is 0.05 eV wide. Within that stretch it comes nearest at 7.60 eV, where ε is −0.16 + 1.4i across c and 0.09 + 1.7i along c."]}, "run_times": {"this_property": ["r²SCAN single point with independent-particle optics (10 atoms, 256 k-points, 128-point k-mesh for the optics, 151 bands, k·p interpolation between the k-points): 1.7 min on 4 vCPUs (AMD EPYC)."]}}